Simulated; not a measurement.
{"formula": "C13H8Cl2O", "space_group": "C2/c", "property": "refractive index and optical absorption", "method": {"name": "r²SCAN+rVV10 by independent particles, moved to HSE06's gap, without excitons, local fields, phonons or spin–orbit coupling", "program": "dft", "known_error": "In our tests on three crystals of molecules or rare-gas atoms the refractive index was 6 to 9% too high, partly because their relaxed cells are denser than the measured ones."}, "notes": ["Local fields, which are strong in a molecule or a molecular ion, would lower the index most along its bonds, and can halve the birefringence, though they hardly changed a carbonate's.", "The onsets rest on HSE06's gap, which is too narrow in such crystals, and leave out excitons, which lower a real edge and so take back much of that error, or reverse it. In our two tests, that gap lay 0.3 and 0.4 eV above the measured edge of absorption.", "Coordinates of k are in the reciprocal axes of the conventional cell.", "The remaining notes are on the crystal's structure and ground state.", "In a crystal of molecules, the gap in r²SCAN+rVV10 was typically 35 to 45% narrower than by G₀W₀ in our tests."], "values": {"refractive_index_at_long_wavelengths": 1.86, "electronic_permittivity": 3.47, "refractive_index_at_589_nm": 1.93, "refractive_index_at_589_nm_by_polarisation": {"along c": 1.61, "along b": 1.99, "perpendicular to the bc plane": 2.15}, "birefringence_at_long_wavelengths": 0.459, "birefringence_at_589_nm": 0.538, "abbe_number": 16, "onset_of_direct_absorption_at_1_per_μm_eV": 3.81, "onset_above_band_gap_eV": 0.06, "onset_of_direct_absorption_at_10_per_μm_eV": 4.07, "direct_absorption_at_589_nm_per_μm": 0, "efficiency_of_an_ideal_solar_cell_0.5_μm_thick_by_direct_absorption_percent": 0.3}, "structure": {"cell": {"a": 24.245, "b": 5.984, "c": 7.226, "beta": 97.33}, "sites": [["C", "4e", 0, 0.0118, 0.25], ["C", "8f", 0.0531, 0.1371, 0.2922], ["C", "8f", 0.0549, 0.3495, 0.3726], ["C", "8f", 0.1031, 0.0362, 0.2589], ["C", "8f", 0.1047, 0.4622, 0.4161], ["C", "8f", 0.1533, 0.1478, 0.2991], ["C", "8f", 0.1534, 0.3615, 0.3761], ["H", "8f", 0.017, 0.4291, 0.4016], ["H", "8f", 0.1019, 0.1295, 0.6978], ["H", "8f", 0.1056, 0.3726, 0.9773], ["H", "8f", 0.1918, 0.0722, 0.2698], ["O", "4e", 0, 0.8068, 0.25], ["Cl", "8f", 0.2149, 0.4891, 0.9183]], "relaxed_in": "r²SCAN+rVV10", "starting_structure": "a measured one from the Crystallography Open Database"}, "ground_state": {"method": "r²SCAN+rVV10", "program": "dft", "energy_above_hull_meV_per_atom": 220, "magnetic_order": "none"}, "notes_on_the_results": {"notes": ["Every transition is moved up by 0.84 eV, which makes the least direct gap 3.77 eV, as in HSE06. The band gap in HSE06 is 3.74 eV, and without phonons nothing is absorbed between the two.", "The transition across r²SCAN+rVV10's least direct gap, at the zone-boundary point k = (1, 0, 0), is weak: its Kane energy 2|p|²/m is 0.07 eV, as a mean over polarisations. The first transition at that point whose mean Kane energy is 1 eV or more lies 0.57 eV higher.", "Some polarisation reaches 1 per μm at 3.77 eV, and at 4.02 eV all of them do, a spread of 0.25 eV. The first polarisation lies along b and the last at 4° from c, 90° apart.", "Up to 11 eV, the mean ε₂, smoothed by 0.1 eV, has peaks of 6.7 at 4.4 eV, 6.5 at 6.1 eV and 1.4 at 7.9 eV."]}, "run_times": {"this_property": ["HSE06 single point with band energies (48 atoms, 25 k-points, bands at 5 k-points): 22 s on 16 vCPUs (AMD EPYC).", "r²SCAN+rVV10 single point with independent-particle optics (48 atoms, 36 k-points, 202 bands, k·p interpolation between the k-points): 46 s on 16 vCPUs (Intel Xeon).", "r²SCAN+rVV10 single point with independent-particle optics (48 atoms, 36 k-points, 1 k-point for the optics, 69 empty bands): 16 s on 16 vCPUs (AMD EPYC).", "Together these used 22 vCPU-minutes."]}}